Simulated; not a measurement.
{"material": "amorphous SiO₂/largely crystalline HfO₂ with an oxide layer of 50% Ga and 50% V", "family": "dipole layers between amorphous silica and largely crystalline hafnia", "design": {"dopant": "V", "codopant": "Ga", "share": 50}, "added_cations_1e14_per_cm2": {"Ga": 3.63, "V": 3.63}, "method": "Learned potentials made this structure. NEP89 quenched the two films, and PET-MAD relaxed them, and then, with every mass set to 25 u, melted the middle of the stack at 5000 K, held it at 3200 K for 4.5 ps, cooled it to 1400 K in 9 ps and then to 100 K, and relaxed it. r²SCAN at 500 eV (PAW, Γ point, dipole correction) then relaxed it for up to 12 steps, towards 0.12 eV/Å. Atoms tagged 0 stayed where the potentials put them, and those tagged 2 moved as one body. The undoped stacks' and crystalline oxides' values were calculated beforehand in the DFT code, with the same PAW files. A threshold shift is the vacuum step of a blank, which is the same stack with a layer of HfO₂, less this stack's.", "check_against_measurements": "This method missed its check: for six elements, differences between mean shifts were 0.32 V off, where 0.25 was allowed and predicting no change gives 0.44. That supports a large change's direction, and not its size. The other quantities are unchecked. No measured shift was compared for Ga. No measured shift was compared for V.", "limits": "There is no silicon channel, gate metal or fixed charge, and the layer was put at the interface by hand. The potentials have no explicit long-range electrostatics. PET-MAD's energies favour large dipoles more than r²SCAN's do, so it probably exaggerates differences between layers. The slab's free faces can set its gap. The melt's height is fixed by an assumed volume for each oxide, which the added thickness mostly repeats.", "note": "This is one small glass. Its step scatters from glass to glass by 0.6 to 1.2 V, depending on the layer, so only the mean of many is a prediction. A state's shares are as the DFT code divides it among the atoms, and another division would give other shares.", "zero_of_the_shifts": "The blank only adds HfO₂ to HfO₂, which should shift nothing, yet its vacuum step lies 0.26 ± 0.05 V from that of the stack with no layer, for an unknown cause. So the zero of these shifts is unsure by about that much, and those from the blank were mostly more negative than the measured ones. This layer's mean shift is negative from the blank and positive from the stack with no layer, so the calculation doesn't show which way it moves a threshold.", "threshold_shift_of_all_cells_V": {"mean": -0.063, "standard_error": 0.073, "cells": 124, "mean_from_the_stack_with_no_layer": 0.216}, "r2SCAN": {"vacuum_step_hafnia_less_silica_eV": -1.215, "slab_gap_eV": 2.036, "highest_filled_state_shares": {"O": 0.94, "Si": 0.0, "Hf": 0.05, "V": 0.0, "Ga": 0.0}, "lowest_empty_state_shares": {"O": 0.25, "Si": 0.0, "Hf": 0.02, "V": 0.72, "Ga": 0.0}, "threshold_shift_V": -0.155, "largest_force_left_eV_per_angstrom": 0.11, "dopants": {"Ga": {"effective_coordination_number": 3.79, "oxygen_bond_angstrom": 1.851, "share_of_its_oxygens_on_Si": 0.47, "share_of_its_oxygens_on_Hf": 0.47}, "V": {"effective_coordination_number": 4.1, "oxygen_bond_angstrom": 1.732, "share_of_its_oxygens_on_Si": 0.12, "share_of_its_oxygens_on_Hf": 0.71}}, "Si_O_Si_bridges": 42, "oxygens_on_one_Si": 12, "O_O_bonds": 0}, "structure_from_the_learned_potentials": {"cell_angstrom": [10.5, 10.5, 29.0], "elements": "O O Si O O O O Si Si O O Si O O O Si O O Si Si Si O O Si O O O Si O O Si Si O O O O O Si Si O O O Si Si O O Si O O Si O O O O O O O O O Si O Si Si O O O O Si Si O O Si Hf O O O Hf Hf O O O Hf O Hf O Hf Hf O O Hf Hf O O O O Hf O O O O Hf Hf O Hf Hf O O O O O O O O O Hf Hf Hf Hf O O O O O Hf O O Hf O O O O Hf O O O Hf Hf O O O Hf O O O O O V O Ga V O O O Ga O O O O O O Ga O Ga O O O V V", "tags": "100010111010110001101101111100110011101101010001000101011110010100001000112212121111212222222122211212122112112211121222122111111112122211221221111111111111111111111111", "positions_angstrom": [[9.648, 2.641, 10.346], [0.514, 7.755, 7.873], [7.578, 5.099, 5.912], [5.448, 2.96, 7.266], [0.11, 0.173, 11.101], [6.96, 9.418, 5.695], [9.216, 7.16, 12.071], [8.533, 3.078, 11.468], [2.593, 0.598, 9.255], [1.35, 4.02, 5.328], [0.721, 5.461, 12.127], [0.034, 3.964, 6.312], [1.267, 1.535, 9.217], [3.065, 8.661, 16.145], [3.249, 5.728, 5.558], [6.077, 6.374, 8.166], [7.47, 6.648, 5.338], [9.997, 6.062, 9.768], [10.284, 1.273, 9.807], [3.808, 7.034, 6.322], [5.477, 2.696, 10.761], [4.6, 2.834, 12.088], [5.039, 7.69, 5.493], [5.891, 7.182, 13.506], [3.167, 6.348, 11.716], [8.061, 0.334, 10.514], [7.018, 3.183, 10.926], [5.531, 7.832, 10.455], [6.71, 7.757, 7.599], [0.316, 5.029, 7.503], [6.686, 0.145, 9.668], [1.556, 9.857, 11.623], [4.504, 6.445, 7.696], [2.979, 3.756, 7.399], [9.075, 9.423, 13.278], [2.723, 0.16, 10.824], [8.871, 4.613, 11.816], [4.164, 3.02, 8.223], [9.812, 5.838, 11.375], [7.39, 7.489, 14.008], [4.05, 3.232, 5.075], [2.012, 6.292, 9.298], [5.555, 2.891, 5.66], [8.875, 7.85, 13.502], [9.461, 0.794, 8.506], [3.743, 1.508, 8.631], [9.966, 0.881, 6.976], [6.266, 9.122, 9.909], [0.534, 10.145, 6.664], [2.902, 4.169, 5.808], [2.411, 9.718, 8.403], [6.13, 6.466, 9.771], [6.595, 4.036, 5.148], [5.602, 1.137, 10.34], [0.008, 2.388, 6.7], [4.858, 8.029, 14.415], [5.734, 7.766, 12.024], [3.98, 7.997, 10.007], [1.534, 8.334, 11.008], [0.559, 6.25, 8.514], [9.084, 4.483, 5.746], [4.578, 7.917, 16.018], [1.488, 8.949, 7.318], [4.722, 3.623, 9.619], [8.576, 0.774, 6.166], [6.12, 1.372, 5.485], [6.996, 5.216, 7.447], [7.029, 0.372, 6.421], [2.636, 7.25, 10.45], [2.605, 8.134, 6.432], [6.599, 0.377, 8.045], [6.583, 7.89, 5.974], [1.566, 1.736, 18.679], [2.9, 9.17, 20.129], [6.434, 5.61, 23.917], [1.515, 0.362, 22.111], [4.321, 3.988, 19.857], [2.626, 9.109, 22.393], [9.243, 3.519, 15.362], [9.292, 3.861, 21.912], [8.94, 3.437, 18.052], [1.677, 5.697, 18.636], [5.935, 0.556, 18.287], [9.835, 3.871, 19.914], [3.992, 2.112, 23.881], [2.09, 9.031, 18.069], [0.04, 0.359, 23.498], [4.045, 0.363, 21.917], [9.241, 2.112, 23.872], [2.629, 2.112, 22.402], [7.876, 5.61, 22.389], [9.239, 5.615, 23.868], [6.436, 9.105, 23.917], [2.928, 2.139, 20.175], [1.183, 2.11, 23.925], [5.291, 0.356, 23.502], [4.043, 3.859, 21.918], [0.182, 5.623, 19.903], [3.081, 0.417, 18.146], [6.762, 3.858, 22.11], [4.492, 7.45, 19.905], [5.289, 7.357, 23.495], [0.71, 7.474, 17.912], [5.29, 3.858, 23.503], [7.878, 2.109, 22.395], [8.029, 5.201, 20.082], [2.859, 5.536, 20.321], [1.512, 3.86, 22.112], [8.148, 2.078, 20.197], [5.444, 9.225, 19.891], [9.29, 7.359, 21.906], [6.762, 0.358, 22.108], [3.347, 4.334, 18.104], [5.436, 5.608, 20.107], [4.916, 3.819, 13.762], [0.037, 3.86, 23.5], [7.016, 2.222, 18.477], [2.626, 5.612, 22.395], [1.182, 5.612, 23.919], [9.294, 0.364, 21.91], [0.349, 5.201, 16.707], [4.04, 7.357, 21.911], [6.435, 2.106, 23.921], [4.378, 0.452, 19.742], [0.203, 1.988, 20.155], [1.67, 9.893, 13.213], [9.416, 0.363, 19.846], [8.487, 0.586, 18.007], [5.452, 2.31, 19.863], [3.168, 7.282, 18.423], [5.609, 8.767, 16.898], [0.037, 7.359, 23.492], [8.134, 9.347, 20.109], [1.509, 7.36, 22.1], [3.992, 9.108, 23.868], [7.876, 9.109, 22.387], [6.951, 9.298, 18.32], [4.559, 3.34, 15.611], [6.76, 7.359, 22.1], [1.184, 9.107, 23.917], [9.681, 7.073, 16.675], [9.241, 9.11, 23.863], [3.991, 5.612, 23.873], [0.583, 10.354, 18.776], [6.089, 4.22, 18.126], [8.599, 8.728, 17.063], [10.202, 3.56, 16.819], [0.957, 3.7, 18.553], [1.736, 8.92, 14.764], [7.932, 2.306, 15.0], [4.681, 6.341, 16.356], [2.884, 4.592, 13.772], [6.695, 2.757, 13.927], [8.876, 0.246, 12.14], [8.654, 0.745, 15.144], [7.092, 2.395, 16.422], [5.647, 5.598, 13.537], [0.527, 2.045, 16.784], [9.817, 7.346, 14.729], [0.667, 9.542, 16.171], [4.615, 4.618, 16.817], [1.911, 7.168, 14.103], [9.501, 10.33, 16.511], [8.804, 2.002, 12.68], [6.471, 7.295, 18.85], [8.158, 5.985, 17.48], [7.052, 5.682, 18.775], [2.141, 5.879, 13.042]]}, "structure_after_r2SCAN": {"cell_angstrom": [10.5, 10.5, 29.0], "elements": "O O Si O O O O Si Si O O Si O O O Si O O Si Si Si O O Si O O O Si O O Si Si O O O O O Si Si O O O Si Si O O Si O O Si O O O O O O O O O Si O Si Si O O O O Si Si O O Si Hf O O O Hf Hf O O O Hf O Hf O Hf Hf O O Hf Hf O O O O Hf O O O O Hf Hf O Hf Hf O O O O O O O O O Hf Hf Hf Hf O O O O O Hf O O Hf O O O O Hf O O O Hf Hf O O O Hf O O O O O V O Ga V O O O Ga O O O O O O Ga O Ga O O O V V", "tags": "100010111010110001101101111100110011101101010001000101011110010100001000112212121111212222222122211212122112112211121222122111111112122211221221111111111111111111111111", "positions_angstrom": [[9.614, 2.679, 10.307], [0.514, 7.755, 7.873], [7.578, 5.099, 5.912], [5.448, 2.96, 7.266], [0.051, 0.219, 11.084], [6.96, 9.418, 5.695], [9.083, 7.222, 12.045], [8.477, 3.131, 11.404], [2.58, 0.607, 9.252], [1.35, 4.02, 5.328], [0.604, 5.553, 12.115], [0.034, 3.964, 6.312], [1.261, 1.557, 9.209], [2.838, 8.813, 16.075], [3.249, 5.728, 5.558], [6.077, 6.374, 8.166], [7.47, 6.648, 5.338], [9.954, 6.118, 9.741], [10.273, 1.311, 9.793], [3.808, 7.034, 6.322], [5.425, 2.696, 10.758], [4.523, 2.851, 12.064], [5.039, 7.69, 5.493], [5.744, 7.258, 13.507], [3.079, 6.416, 11.756], [8.006, 0.361, 10.5], [6.965, 3.187, 10.863], [5.489, 7.843, 10.439], [6.71, 7.757, 7.599], [0.316, 5.029, 7.503], [6.638, 0.152, 9.664], [1.473, 9.883, 11.588], [4.504, 6.445, 7.696], [2.979, 3.756, 7.399], [8.838, 9.496, 13.251], [2.674, 0.173, 10.826], [8.771, 4.677, 11.727], [4.164, 3.02, 8.223], [9.708, 5.916, 11.338], [7.263, 7.473, 14.023], [4.05, 3.232, 5.075], [1.991, 6.281, 9.318], [5.555, 2.891, 5.66], [8.717, 7.918, 13.471], [9.461, 0.794, 8.506], [3.743, 1.508, 8.631], [9.966, 0.881, 6.976], [6.222, 9.128, 9.882], [0.534, 10.145, 6.664], [2.902, 4.169, 5.808], [2.411, 9.718, 8.403], [6.108, 6.478, 9.772], [6.595, 4.036, 5.148], [5.547, 1.132, 10.349], [0.008, 2.388, 6.7], [4.723, 8.17, 14.368], [5.669, 7.816, 12.01], [3.938, 7.998, 9.99], [1.465, 8.368, 10.952], [0.559, 6.25, 8.514], [9.084, 4.483, 5.746], [4.358, 8.097, 15.958], [1.488, 8.949, 7.318], [4.692, 3.635, 9.614], [8.576, 0.774, 6.166], [6.12, 1.372, 5.485], [6.996, 5.216, 7.447], [7.029, 0.372, 6.421], [2.588, 7.279, 10.451], [2.605, 8.134, 6.432], [6.599, 0.377, 8.045], [6.583, 7.89, 5.974], [1.286, 1.924, 18.639], [2.613, 9.377, 20.068], [6.129, 5.826, 23.855], [1.21, 0.578, 22.049], [4.023, 4.192, 19.804], [2.321, 9.325, 22.331], [9.05, 3.71, 15.325], [8.987, 4.076, 21.851], [8.69, 3.637, 17.983], [1.404, 5.907, 18.577], [5.668, 0.756, 18.237], [9.56, 4.074, 19.866], [3.687, 2.328, 23.819], [1.829, 9.23, 17.996], [-0.265, 0.574, 23.436], [3.74, 0.578, 21.855], [8.936, 2.327, 23.81], [2.324, 2.328, 22.34], [7.571, 5.825, 22.327], [8.934, 5.83, 23.806], [6.13, 9.321, 23.856], [2.645, 2.348, 20.125], [0.878, 2.326, 23.863], [4.986, 0.572, 23.44], [3.738, 4.075, 21.856], [-0.096, 5.821, 19.841], [2.807, 0.618, 18.09], [6.456, 4.073, 22.048], [4.219, 7.65, 19.852], [4.984, 7.573, 23.434], [0.43, 7.678, 17.895], [4.985, 4.074, 23.441], [7.573, 2.325, 22.333], [7.751, 5.398, 20.026], [2.576, 5.744, 20.26], [1.207, 4.076, 22.05], [7.864, 2.288, 20.132], [5.158, 9.432, 19.831], [8.985, 7.574, 21.844], [6.457, 0.574, 22.046], [3.082, 4.55, 18.024], [5.162, 5.802, 20.034], [4.746, 3.887, 13.731], [-0.268, 4.076, 23.439], [6.748, 2.418, 18.411], [2.321, 5.827, 22.333], [0.877, 5.828, 23.857], [8.989, 0.579, 21.848], [0.116, 5.409, 16.672], [3.735, 7.573, 21.849], [6.13, 2.322, 23.86], [4.105, 0.663, 19.683], [-0.083, 2.187, 20.1], [1.504, 9.903, 13.177], [9.134, 0.568, 19.795], [8.218, 0.784, 17.954], [5.169, 2.527, 19.786], [2.907, 7.49, 18.362], [5.355, 8.984, 16.836], [-0.268, 7.575, 23.431], [7.844, 9.563, 20.054], [1.204, 7.576, 22.039], [3.687, 9.323, 23.806], [7.571, 9.324, 22.325], [6.687, 9.498, 18.259], [4.402, 3.472, 15.592], [6.455, 7.575, 22.038], [0.879, 9.322, 23.856], [9.428, 7.263, 16.65], [8.936, 9.326, 23.801], [3.685, 5.828, 23.811], [0.296, 10.542, 18.71], [5.847, 4.424, 18.045], [8.355, 8.926, 17.006], [9.985, 3.755, 16.8], [0.696, 3.895, 18.496], [1.474, 8.971, 14.741], [7.773, 2.483, 14.957], [4.466, 6.536, 16.34], [2.699, 4.598, 13.745], [6.588, 2.941, 13.84], [8.79, 0.339, 12.13], [8.498, 0.919, 15.089], [6.901, 2.582, 16.355], [5.413, 5.691, 13.561], [0.264, 2.205, 16.76], [9.704, 7.508, 14.703], [0.449, 9.707, 16.133], [4.375, 4.806, 16.749], [1.781, 7.204, 14.127], [9.288, 10.52, 16.489], [8.734, 2.093, 12.642], [6.197, 7.506, 18.803], [7.904, 6.187, 17.449], [6.769, 5.882, 18.724], [2.014, 5.933, 13.046]]}, "run_times": ["melt and quench of 2 cells with the learned potential PET-MAD, 64 runs (168 atoms): 2,579 to 6,578 s each on 4 vCPUs (AMD EPYC, Intel Xeon).", "r²SCAN relaxation, 128 runs (168 atoms): 126 to 1,663 s each on 16 vCPUs (AMD EPYC, Intel Xeon).", "HSE06 single point, 4 runs (168 atoms): 616 to 1,709 s each on 16 vCPUs (AMD EPYC, Intel Xeon)."]}